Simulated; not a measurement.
{"formula": "MgPaBr6", "space_group": "C2/m", "property": "band gap", "method": {"name": "HSE06, without phonons or spin–orbit coupling", "program": "dft", "known_error": "We have no test on such magnets, and in our tests on four magnetic dioxides of actinides HSE06 missed the measured gap by 0.3 eV on average."}, "notes": ["HSE06's band edges were sought on its k-mesh, at points where the ground state's bands lie at or near their edges, and where its own levels pointed to a narrower gap. So a place that symmetry doesn't fix is usually taken from those bands, and is only rough.", "Spin–orbit coupling, which is left out, splits a partly filled f shell, and may change this gap markedly.", "Coordinates of k are in the reciprocal axes of the conventional cell.", "The remaining notes are on the crystal's structure and ground state.", "Few compounds of Pa have been made, so a missing competing phase is likelier than usual.", "A partly filled 5f shell has several states in r²SCAN, and a calculation can end in one that is up to 0.1 eV per atom above the lowest, with another gap and another ranking of the magnetic orders.", "r²SCAN puts the filled 5f levels of protactinium too high and the empty ones too low, so the real gap may be much wider than r²SCAN's, as it was by 1.5 to 2 eV in our tests of three dioxides.", "r²SCAN+rVV10 can choose the wrong magnetic order, or give one to a crystal that really has none."], "caution": "The crystal's structure or ground state is in some doubt; see the notes after the results.", "values": {"band_gap_eV": 3.24, "gap_type": "direct", "valence_top_at": "near k = (0.33, 0.33, −0.33)", "conduction_bottom_at": "near k = (0.33, 0.33, −0.33)", "least_direct_gap_eV": 3.24, "band_gap_with_spin_orbit_eV": null}, "structure": {"cell": {"a": 6.769, "b": 11.709, "c": 6.768, "beta": 108.32}, "sites": [["Mg", "2a", 0, 0, 0], ["Pa", "2d", 0, 0.5, 0.5], ["Br", "4i", 0.2493, 0, 0.7549], ["Br", "8j", 0.2349, 0.1615, 0.2385]], "relaxed_in": "r²SCAN+rVV10", "starting_structure": "a calculated one from the Alexandria database"}, "ground_state": {"method": "r²SCAN+rVV10", "program": "dft", "energy_above_hull_meV_per_atom": 42, "band_gap_eV": 1.16, "band_gap_with_spin_orbit_eV": 0.96, "magnetic_order": "ferromagnetic", "kind_of_order_is_decided_in_this_method": false}, "notes_on_the_results": {"notes": ["Both edges belong to the majority spin.", "The valence bands are as high at Γ, to within 0.01 eV.", "HSE06 with spin–orbit coupling isn't set up here for magnets. The change that the coupling makes in r²SCAN+rVV10 would leave a gap of 3.05 eV, but what it does to this partly filled shell there needn't hold in HSE06.", "The remaining notes are on the crystal's structure and ground state.", "The ground state's moments on protactinium are the spins alone, without the orbital moments that spin–orbit coupling brings. The real moments on protactinium, and their order, may be quite different, or they may vanish.", "The magnetic order is undecided, since the lowest states are too close to rank with confidence.", "The gap depends on the order: in r²SCAN+rVV10 and on the same k-points, another state, with opposed spins and no net moment, has a gap that is 0.06 eV wider."]}, "run_times": {"this_property": ["HSE06 single point with band energies, 2 runs (8 atoms, 3×3×3 k-mesh, bands at 8 k-points, spin-polarised): 95 s to 1.8 min each on 16 vCPUs.", "PBEsol+U single point, 2 runs (8 atoms, 12 k-points, spin-polarised): 7 to 8 s each on 4 vCPUs (Intel Xeon).", "PBEsol+U search for the lowest filling of the orbitals (8 atoms, 12 k-points, spin-polarised, light settings): 13 s on 4 vCPUs (Intel Xeon).", "Together these used 55 vCPU-minutes."]}}